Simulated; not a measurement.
{"formula": "K3VO3S", "space_group": "P2_1/m", "property": "point defect", "of": {"defect": "interstitial O"}, "method": {"name": "r²SCAN supercell at one k-point, searched from several starting structures in PBEsol, corrected for its size, and set against HSE06's band edges", "program": "VASP 6.6.1, with our DFT code for the band edges and the permittivity, and pydefect 0.10.1 for the correction"}, "notes": ["Charges from +2 to −2 were calculated, in a supercell of 64 atoms whose images lie 11.3 Å apart. There, at one mean-value k-point, away from Γ, VASP relaxed 16 defect structures with PBEsol, and then, with r²SCAN, the best at each charge that the defect held. A relaxation stops, often at its first step in the second functional, once it is predicted to gain under 4 meV more in the first or 8 meV in the second, and that gain is counted. One that runs out of steps may have up to 50 meV left. The size correction (after Kumagai and Oba) uses a static permittivity of 5.9 to 7.6 by axis.", "The remaining notes are on the crystal's structure and ground state.", "In a chromate or an alkali metal's vanadate, the gap in r²SCAN can be too wide, as four were by 15 to 23% in our tests."], "caution": "Some of these results are doubtful; see the notes after them.", "structure": {"cell": {"a": 6.595, "b": 5.872, "c": 8.77, "beta": 103.12}, "sites": [["K", "2e", 0.1865, 0.25, 0.0313], ["K", "2e", 0.2551, 0.25, 0.4996], ["K", "2e", 0.7194, 0.25, 0.223], ["V", "2e", 0.8019, 0.25, 0.709], ["O", "2e", 0.6891, 0.25, 0.5157], ["O", "4f", 0.0485, 0.5161, 0.2425], ["S", "2e", 0.5556, 0.25, 0.8475]], "relaxed_in": "r²SCAN", "starting_structure": "a calculated one from the Materials Project"}, "values": {"host_band_gap_eV": 4.34, "stable_charges": [1, 0, -1, -2], "transition_levels": [{"charges": "+1/0", "above_valence_band_eV": 0.65, "below_conduction_band_eV": 3.68}, {"charges": "0/-1", "above_valence_band_eV": 3.06, "below_conduction_band_eV": 1.28}, {"charges": "-1/-2", "above_valence_band_eV": 3.17, "below_conduction_band_eV": 1.16}], "formation_energy_with_fermi_level_at_valence_band_top_eV": {"+1": 1.12, "0": 1.77, "-1": 4.83, "-2": 8.0}, "formation_energy_with_fermi_level_in_mid_gap_eV": 1.77, "growth_for_these_energies": {"favours_the_defect": "most", "chemical_potentials_from_elements_at_0_K_eV": {"O": -2.44}, "in_equilibrium_with": ["solid K₃VO₂S₂ from the Materials Project", "solid K₂SO₄ from the Materials Project", "solid K₅V₃O₁₀ from the Materials Project"]}, "opposite_growth": {"chemical_potentials_from_elements_at_0_K_eV": {"O": -4.17}, "in_equilibrium_with": ["solid K₃VO₄ (structure by analogy)", "solid K₂S from the Materials Project", "solid KV₁₀O₁₅ (structure by analogy)"], "adds_to_formation_energy_eV": 1.73}, "unpaired_electrons": {"+1": 1, "0": 0, "-1": 1, "-2": 0}, "capture_of_a_carrier": {"charge_before": -1, "captures": "hole", "zero_phonon_line_eV": 3.06, "relaxation_energy_eV": 2.45, "mean_phonon_energy_meV": null, "huang_rhys_factor": null, "classical_barrier_to_nonradiative_capture_eV": null, "emission_peak_if_radiative_eV": null, "emission_width_at_300_K_eV": null}}, "ground_state": {"method": "r²SCAN", "program": "our DFT code", "energy_above_hull_meV_per_atom": 0, "magnetic_order": "none"}, "notes_on_the_results": {"notes": ["Aligned by the mean electrostatic potential, HSE06's valence-band top lies 0.43 eV below r²SCAN's, and its conduction-band bottom 0.52 eV above r²SCAN's, whose gap is 3.39 eV with the supercell's settings. Unless it is said below, a deep level stays put while those edges move, so its depth changes by that edge's shift.", "At a charge of −2, it has 1 V at 1.71 Å and 1 K at 2.46 Å. At a charge of −1, with one unpaired electron and 85% of the atoms' spin on one S and one O, it has 1 V at 1.71 Å and 1 K at 2.53 Å, and one O atom has moved 1.1 Å away from it. At a charge of 0, it has 1 S at 1.70 Å and 1 V at 2.02 Å. At a charge of +1, with one unpaired electron and 76% of the atoms' spin on one S and one O, it has 1 S at 1.64 Å and 1 V at 1.92 Å, and one S atom has moved 0.9 Å away from it.", "From its element at 0 K, whatever else that would form, it costs 2.45 eV less.", "At a charge of −1 the defect can capture a hole from the valence-band top, which frees 3.06 eV. The atoms then rearrange, by 23.1 amu^½ Å in mass-weighted distance, and give 2.45 eV to phonons, so the emission peaks at 0.61 eV. Of that relaxation, 0.31 eV is the correction for the cell's size, mostly for the ions' polarisation beyond it. The motion and its forces are only those within the cell. An atom moves by 1.5 Å or more, so that distance is too long if a like site lies nearer. By the forces that set off that motion, the phonons' mean energy is 23 meV, and so the Huang–Rhys factor is 108. That makes the band 0.56 eV wide at half its height in the cold, and 0.86 eV at 300 K. The two states' parabolas cross 0.04 eV up, which is the classical barrier to capture without light. Any error in HSE06's gap passes into these energies. One pair of parabolas doesn't describe so long a move, so the phonons' energy, the Huang–Rhys factor and the barrier can't be trusted. By these energies so much of what the capture frees goes to phonons that it would hardly give light, so its peak and width are only for information. The hole is taken from its band's edge, though by this method it first traps itself in this crystal, by 0.51 eV, which would lower the zero-phonon line by as much. In our tests in GaN, this method's emission peaks were 0.15 to 0.9 eV too low.", "With the Fermi level at the valence-band top, the formation energy is 2.22 eV at a charge of +2. By these runs that charge is never stable, and in a larger cell the defect may not keep it.", "O₂ is taken as no richer than at 1000 K and 1 bar, and all else is at 0 K. With the Fermi level less than 0.34 eV below the conduction-band bottom its energy is below zero, so it would form until it had pushed the Fermi level back.", "By this method, the last hole at a charge of +1 is bound hardly more deeply, if at all, than one that traps itself in the perfect crystal, which gains 0.51 eV with its self-interaction avoided. So it may belong or pass to the host, and that charge may not be stable. The charge −1 is stable by only 0.06 eV, which is within this method's error, so it may not be stable at all. Each charge's spin was chosen at a k-point that splits degenerate levels, and in PBEsol unless another came close there, so a higher one may be the true one. Only its likeliest places were calculated, so a lower one may have been missed. Only the nearest neighbours are listed, so longer bonds may be left out. In such a compound of V, HSE06's gap may be too wide as well as too narrow, and the levels' depths err with it. The edges' error also passes into the formation energies of charged states, and of those with a shallow or localised carrier."], "on_the_method": {"known_error": "This sort of defect wasn't checked systematically, but donors' levels deeper than 0.1 eV were 0.4 eV from measured ones on average, and anion vacancies' 0.6 eV; formation energies were 0.5 eV off for Schottky and Frenkel pairs, nearly all in halides, and a like calculation of neutral oxygen vacancies was 0.8 eV off."}}, "run_times": {"this_property": ["Our DFT code, r²SCAN single point (16 atoms, 36 k-points): 10 s on 4 vCPUs (Intel Xeon).", "Our DFT code, HSE06 single point with band energies (16 atoms, 18 k-points, bands at 3 k-points): 74 s on 16 vCPUs (AMD EPYC).", "Our DFT code, r²SCAN single point with band energies (16 atoms, 75 k-points, bands at 4 k-points): 15 s on 4 vCPUs (Intel Xeon).", "Our DFT code, r²SCAN DFPT Γ-point phonons, permittivity and Born charges with their ground state (16 atoms, 36 k-points, further k-points of its own for the field's response): 24 s on 16 vCPUs (AMD EPYC).", "pydefect, finite-size charge corrections, 17 runs: 2 to 3 s each on 4 vCPUs (Intel Xeon), summing to 36 s.", "Its runs, timed or not, include those on the perfect crystal, and any on an element, but not those behind its hull of competing phases."]}}